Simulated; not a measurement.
{"formula": "K4HgPu3O12", "space_group": "P-1", "property": "magnetic ground state among collinear orders", "method": {"name": "r²SCAN+U (U = 1 eV on Pu)", "program": "dft", "known_error": "Our tests don't give its error for the magnetic order of a compound of Np or Pu, and it can choose the wrong order, or give one to a crystal that really has none."}, "notes": ["The moments are spins alone, and a site's is that within a sphere whose radius is about 0.4 of its atom's shortest bond.", "A label such as Pu3 counts that element's sites, in the structure's order.", "The values with spin–orbit coupling rest on a further run, with no atom moved and the spins started along c. All the others leave it out. A small change in an actinide's spin doesn't show that the coupling matters little.", "The moments on plutonium are the spins alone, without the orbital moment, which opposes the spin and is usually as large or larger. The real moments on plutonium, and their order, may be quite different, or they may vanish.", "With spin–orbit coupling a gap in r²SCAN+U is usually too narrow, so it needn't be nearer the real one than the gap without."], "caution": "Some of these results are doubtful; see the notes after them.", "values": {"magnetic_order": "antiferromagnetic", "kind_of_order_is_decided_in_this_method": true, "net_moment_μB_per_formula_unit": 0.0, "site_moments_μB": {"Pu3": [1.91, -1.91], "Pu1": [1.94, -1.94], "Pu2": [2.13, -2.13], "O3": [0.09, -0.09], "O6": [0.1, -0.1], "O5": [0.1, -0.1], "O1": [0.1, -0.1], "O4": [0.1, -0.1]}, "with_spin_orbit": {"sizes_of_spin_moments_μB": {"Pu": {"from": 1.75, "to": 1.96}}}, "without_it_on_the_same_k_points": {"sizes_of_spin_moments_μB": {"Pu": {"from": 1.91, "to": 2.13}}}, "list_of_orders": [{"order": "the ground state's order (spins opposed in 1/3 of the Pu–Pu pairs at 4.26 Å, 2/3 at 6.02 Å and all at 7.37 Å)", "energy_meV_per_magnetic_atom": -6.1}, {"order": "spins opposed in 1/3 of the Pu–Pu pairs at 4.26 Å, half at 6.02 Å and all at 7.37 Å", "energy_meV_per_magnetic_atom": -1.9}, {"order": "spins opposed in 1/3 of the Pu–Pu pairs at 4.26 Å, half at 6.02 Å and none at 7.37 Å", "energy_meV_per_magnetic_atom": -1.9}, {"order": "spins opposed in 2/3 of the Pu–Pu pairs at 4.26 Å, 2/3 at 6.02 Å and none at 7.37 Å", "energy_meV_per_magnetic_atom": -0.5}, {"order": "parallel spins", "energy_meV_per_magnetic_atom": 0}, {"order": "spins opposed in all of the Pu–Pu pairs at 4.26 Å, none at 6.02 Å and all at 7.37 Å", "energy_meV_per_magnetic_atom": 15.8}]}, "structure": {"cell": {"a": 7.375, "b": 7.386, "c": 7.389, "alpha": 109.15, "beta": 110.15, "gamma": 109.05}, "sites": [["K", "1a", 0, 0, 0], ["K", "1e", 0.5, 0.5, 0], ["K", "1f", 0.5, 0, 0.5], ["K", "1g", 0, 0.5, 0.5], ["Hg", "1b", 0, 0, 0.5], ["Pu", "1c", 0, 0.5, 0], ["Pu", "1d", 0.5, 0, 0], ["Pu", "1h", 0.5, 0.5, 0.5], ["O", "2i", 0.0034, 0.7305, 0.2131], ["O", "2i", 0.2473, 0.4982, 0.2595], ["O", "2i", 0.2563, 0.74, 0.9969], ["O", "2i", 0.2592, 0.9887, 0.7592], ["O", "2i", 0.289, 0.288, 0.5176], ["O", "2i", 0.4858, 0.2316, 0.237]], "relaxed_in": "r²SCAN+U (U = 1 eV on Pu)", "starting_structure": "a calculated one from the Alexandria database"}, "ground_state": {"method": "r²SCAN+U", "program": "dft", "energy_above_hull_meV_per_atom": 43}, "notes_on_the_results": {"notes": ["By their coarse meshes of k-points, the list's energies can be several meV off.", "The crystal's relaxation began in space group Im-3m with 20 atoms in the primitive cell, and didn't keep that symmetry.", "Spins are opposed in all of the Pu1–Pu3 pairs at 4.23 Å and in none of the Pu2–Pu3 pairs at 4.28 Å. The spins form alternating (1 −1 1) layers, 4.2 Å apart. In the usual cubic axes of the undistorted crystal, they are (100) layers. The pairs that O bridges at over 140° are Pu–O–Pu at 4.23 Å (176°), all opposed; and Pu–O–Pu at 4.28 Å (175°), all parallel.", "This is the lowest state found from seven collinear starts. The list's distances and energies, per Pu, are from rougher runs with fewer k-points, on the structure relaxed from parallel spins. With the two compared states relaxed and with the full k-points, this state lies 8.8 meV per Pu below parallel spins. The list leaves out the state without moments, which lies at +657.", "The electrons with a U may settle in several states, and this is the lowest that a search found in this cell. The orbitals with a U have less symmetry than the starting structure, and the atoms were free to follow. An order of f orbitals can distort a crystal far more here than it really does.", "The ground state's band edges weren't searched for again with spin–orbit coupling, so its gap with that may be too wide."]}}